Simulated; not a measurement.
{"formula": "Zr2CoIr2CuAl2", "space_group": "P-4m2", "property": "relaxed structure and formation energy", "method": {"name": "r²SCAN", "program": "dft", "known_error": "On magnetic metals in our tests, it missed measured formation enthalpies by 0.08 eV per atom and volumes by 2% on average. Its competing phases and elements may have used any of our builds. Put on one zero, their energies agreed within 0.13 meV per atom in nine of ten, but about one magnetic run in fifty ended in another state."}, "notes": ["A learned potential took the relaxation's first steps, and DFT finished it. No distortion of lower symmetry was looked for, except any that an order of spins or orbitals brings, so the crystal may be unstable against one.", "The values with spin–orbit coupling rest on a further run, with no atom moved and the spins started along c. All the others leave it out.", "The hull is built from a list of measured and predicted phases of these elements, in the same method. Most of those were relaxed by a learned potential and then loosely by DFT, which in a few left the potential's cell as it was.", "In our tests the cohesive energies of 22 transition metals missed by 0.4 eV per atom on average, and a compound carries its elements' errors in proportion.", "The states at the Fermi level are averaged over about 0.1 eV.", "A label such as Ir1 counts that element's sites, in the structure's order.", "Our list of phases has no other structure of this formula, so none was compared.", "r²SCAN puts the magnetic metals Cr, Fe and Co too low in energy beside many of their compounds, so one that has been made can seem unstable, most of all where that element is among its competing phases. In our tests, the formation energies of CoSb, Co₂P, Zr₂Co, HfCo₂, FeGe, FeSi and Cr₃Si lay about 0.1 to 0.2 eV per atom above measured ones, but those of Pt's alloys with Cr or Fe (CrPt₃, FePt, FePt₃ and Fe₃Pt) lay about as far below.", "r²SCAN can give a metal moments that are too large, or that the real one lacks, and can choose the wrong order."], "values": {"formation_energy_eV_per_atom": -0.757, "energy_above_hull_meV_per_atom": 34, "cohesive_energy_eV_per_atom": 5.94, "band_gap_eV": 0.0, "states_at_fermi_level_per_eV_per_atom": 0.47, "unenhanced_sommerfeld_coefficient_mJ_per_K2_per_mol_of_atoms": 1.11, "density_g_per_cm3": 10.05, "volume_Å3_per_atom": 15.35, "magnetic_order": "antiferromagnetic", "kind_of_order_is_decided_in_this_method": true, "net_moment_μB_per_formula_unit": 0.0, "formation_energy_with_spin_orbit_eV_per_atom": -0.75, "band_gap_with_spin_orbit_eV": 0.0, "states_at_fermi_level_with_spin_orbit_per_eV_per_atom": 0.48, "dimensions_of_bonding": 3, "is_polar": false, "nearest_neighbours_Å": {"Co–Al": 2.7, "Ir–Al": 2.7, "Zr–Co": 2.71, "Zr–Ir": 2.71, "Zr–Cu": 2.72}, "neighbours": {"Zr": "2 Co at 2.71 Å, 4 Ir (2 at 2.71 and 2 at 2.72 Å), 2 Cu at 2.72 Å and 6 Al (1 at 3.11, 4 at 3.13 and 1 at 3.17 Å)", "Co": "4 Al at 2.70 Å, 4 Zr at 2.71 Å and 6 Ir (4 at 3.13 and 2 at 3.14 Å)", "Ir1": "4 Al at 2.70 Å, 4 Zr at 2.71 Å, 4 Co at 3.13 Å and 2 Cu at 3.14 Å", "Ir2": "4 Zr at 2.72 Å, 4 Al at 2.72 Å, 4 Cu at 3.13 Å and 2 Co at 3.14 Å", "Cu": "4 Zr at 2.72 Å, 4 Al at 2.72 Å and 6 Ir (4 at 3.13 and 2 at 3.14 Å)", "Al": "2 Co at 2.70 Å, 4 Ir (2 at 2.70 and 2 at 2.72 Å), 2 Cu at 2.72 Å and 6 Zr (1 at 3.11, 4 at 3.13 and 1 at 3.17 Å)"}, "lowest_mixture_of_other_formulas": [{"formula": "ZrCoIrAl", "space_group": "F-43m", "share_of_atoms": 0.5, "formation_energy_eV_per_atom": -0.814, "structure_is_from": "Alexandria"}, {"formula": "ZrIrAl", "space_group": "Pnma", "share_of_atoms": 0.375, "formation_energy_eV_per_atom": -1.024, "structure_is_from": "Alexandria"}, {"formula": "Cu", "share_of_atoms": 0.125}], "energy_above_that_mixture_meV_per_atom": 34}, "structure": {"cell": {"a": 4.423, "c": 6.276}, "sites": [["Zr", "2g", 0, 0.5, 0.2487], ["Co", "1a", 0, 0, 0], ["Ir", "1b", 0.5, 0.5, 0], ["Ir", "1d", 0, 0, 0.5], ["Cu", "1c", 0.5, 0.5, 0.5], ["Al", "2g", 0, 0.5, 0.7536]], "relaxed_in": "r²SCAN", "before_relaxation": {"source": "a calculated one from the Open Quantum Materials Database", "space_group": "P-4m2", "cell": {"a": 4.442, "c": 6.286}, "sites": [["Zr", "2g", 0, 0.5, 0.2469], ["Co", "1a", 0, 0, 0], ["Ir", "1b", 0.5, 0.5, 0], ["Ir", "1d", 0, 0, 0.5], ["Cu", "1c", 0.5, 0.5, 0.5], ["Al", "2g", 0, 0.5, 0.7506]]}}, "notes_on_the_results": {"notes": ["The formation energy is relative to ω-Zr (lower in r²SCAN than its usual form), ferromagnetic fcc Co (lower in r²SCAN than its usual form), fcc Ir, fcc Cu and fcc Al."]}, "run_times": {"relaxation_and_ground_state": ["The learned potential PET-OMat, first guess at the structure, which DFT may not use (8 atoms): 15 s on 4 vCPUs (AMD EPYC).", "r²SCAN single point, 7 runs: from 11 s (8 atoms, 256 k-points, light settings) to 38 s (8 atoms, 720 k-points, spin-polarised) on 4 vCPUs (AMD EPYC), summing to 2.9 min.", "r²SCAN single point, 3 runs (16 atoms, spin-polarised): from 14 s (128 k-points, light settings) to 26 s (360 k-points) on 16 vCPUs (AMD EPYC), summing to 55 s.", "r²SCAN relaxation (8 atoms, 294 k-points, spin-polarised, 5 steps): 13 s on 16 vCPUs (AMD EPYC).", "r²SCAN single point with band energies (16 atoms, 360 k-points, bands at 100 k-points, spin-polarised): 51 s on 16 vCPUs (AMD EPYC).", "r²SCAN single point with density of states (16 atoms, 5×5×5 k-mesh, 10×10×10 k-mesh for the density of states, spin-polarised): 23 s on 16 vCPUs (AMD EPYC).", "r²SCAN+SOC single point with density of states (16 atoms, 5×5×5 k-mesh, 10×10×10 k-mesh for the density of states): 63 s on 16 vCPUs (AMD EPYC).", "Together these used 67 vCPU-minutes."]}}